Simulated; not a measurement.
{"formula": "Ca3BiP", "space_group": "R-3c", "property": "electric field gradients and quadrupole couplings", "method": {"name": "r²SCAN+rVV10", "program": "dft", "known_error": "In our tests on 74 crystals, 83 quadrupole couplings of various elements lay typically 10% from the measured ones, and within 25% four times in five, though small ones can be far off."}, "notes": ["The gradients are for atoms at rest. Vzz is the tensor's principal value of largest size. A coupling is the size of eQVzz/h, for the isotope's tabulated quadrupole moment Q (Stone, IAEA, INDC(NDS)-0833, 2021, and for Bi arXiv:2503.19488). The gradients are calculated with harder PAW data than usual, which can change the gradients at elements other than Bi by about a tenth.", "Spin–orbit coupling is left out, which can move the gradients at and beside Bi. In our tests it moved some heavy elements' by next to nothing, and Bi's in Bi₂Se₃ by over half.", "The remaining notes are on the crystal's structure and ground state.", "Without spin–orbit coupling, the gap in r²SCAN+rVV10 of a compound of Pb, Bi or Po can be far wider than the real one, as it is in PbTe and Bi₂Te₃.", "With spin–orbit coupling a gap in r²SCAN+rVV10 is usually too narrow, so it needn't be nearer the real one than the gap without."], "caution": "The crystal's structure or ground state is in some doubt; see the notes after the results.", "structure": {"cell": {"a": 7.702, "c": 18.122}, "sites": [["Ca", "18e", 0.4183, 0, 0.25], ["Bi", "6a", 0, 0, 0.25], ["P", "6b", 0, 0, 0]], "relaxed_in": "r²SCAN+rVV10", "starting_structure": "a calculated one from the Alexandria database"}, "values": {"sites": {"Ca": {"Vzz_1e21_V_per_m2": -6.12, "asymmetry": 0.32, "isotope": "43Ca", "quadrupole_coupling_size_MHz": 6.04, "highest_NQR_line_MHz": 1.28}, "Bi": {"Vzz_1e21_V_per_m2": 15.0, "asymmetry": 0.0, "Vzz_axis": "along c", "isotope": "209Bi", "quadrupole_coupling_size_MHz": 153, "highest_NQR_line_MHz": 25.5}, "P": {"Vzz_1e21_V_per_m2": -0.42, "asymmetry": 0.0}}}, "ground_state": {"method": "r²SCAN+rVV10", "program": "dft", "energy_above_hull_meV_per_atom": 29, "magnetic_order": "none"}, "notes_on_the_results": {"notes": ["By Löwdin's projections, Bi's p orbital along the axis of Vzz holds 1.40 electrons, and the two across it 1.43 each on average. These counts move charge from anions to cations, so they compare only between sites with like neighbours, and to about 0.03 electron. In our tests an imbalance of under 0.2 electron followed the gradient poorly.", "The remaining notes are on the crystal's structure and ground state.", "The crystal lies 29 meV per atom above another structure of this formula, one from OQMD in space group Pnma."]}, "run_times": {"this_property": ["r²SCAN+rVV10 single point with electric field gradients (10 atoms, 5×5×5 k-mesh, 800 eV cutoff): 40 s on 4 vCPUs (AMD EPYC).", "r²SCAN+rVV10 single point (10 atoms, 5×5×5 k-mesh): 17 s on 4 vCPUs (AMD EPYC).", "Together these used 3.8 vCPU-minutes."]}}